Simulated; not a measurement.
{"formula": "V0.75Fe2.25Se4", "space_group": "C2/m", "property": "random alloy", "of": {"alloy": "(V1-xFex)3Se4", "x": 0.75}, "method": {"name": "r²SCAN on a special quasirandom cell of 56 atoms, at 0 K and without the entropy of mixing", "program": "The DFT code, and icet 4.0 for the arrangement", "known_error": "We have no test on such alloys, and in our tests on eight alloys of two metals, the mixing energy missed the measured or fitted one by 17 meV per atom on average, and by 48 in Cu–Au."}, "notes": ["In our tests on metals, r²SCAN made strong magnets' moments 14% too large on average, and gave moments to many that have no magnetic order, which can also shift a mixing energy.", "Without a U, r²SCAN's gap in a compound with moments on an open d shell can be several times too narrow, or missing.", "V is spread evenly over 2 kinds of site, though real atoms may prefer one.", "The formation energy is relative to ferromagnetic bcc Fe, bcc V and trigonal Se."], "values": {"mixing_energy_meV_per_atom": 21.2, "interaction_parameter_eV_per_shared_site": 0.264, "formation_energy_eV_per_atom": -0.488, "net_spin_moment_μB_per_atom": null, "mean_sizes_of_spin_moments_in_atomic_spheres_μB": {"Fe": 3.41, "V": 1.67, "Se": 0.06}, "density_g_per_cm3": 5.9, "volume_Å3_per_atom": 19.3, "volume_above_vegards_law_percent": -5.0}, "structure": {"cell": {"a": 13.129, "b": 3.669, "c": 6.392, "beta": 118.63}, "sites": [[{"V": 0.25, "Fe": 0.75}, "2a", 0, 0, 0], [{"V": 0.25, "Fe": 0.75}, "4i", 0.2504, 0, 0.2876], ["Se", "4i", 0.1166, 0, 0.4554], ["Se", "4i", 0.367, 0, 0.0286]], "relaxed_in": "r²SCAN", "starting_structure": "one between the relaxed V3Se4 and Fe3Se4, both begun in the structure of V3Se4, which is a measured one from the Crystallography Open Database"}, "ground_state": {"method": "r²SCAN", "program": "dft", "energy_above_hull_meV_per_atom": 94}, "notes_on_the_results": {"notes": ["Fe3Se4 keeps this space group, but differs much from V3Se4 in its atoms' places or its cell's shape, and the mixing energy and Vegard's law are taken from that form.", "Among measured and predicted phases the hull is of Fe4Se5 (P4/n), V5Se8 (C2/m) and V3Se4 (C2/m), and lies 73 meV per atom below those end members.", "The mixing energy takes the end members on the cell's own k-points, and would be 21.3 meV per atom with them on their usual meshes. In our tests on small cells of metals, the k-points left errors of up to 4 meV per atom in the mixing energy.", "The cell's spins were started in the antiferromagnetic order that was found for Fe3Se4. No other start was tried, so a lower state may exist, and a real alloy's spins may be disordered. The mixing energy is taken from each end member's own lowest state, which for V3Se4 is antiferromagnetic.", "The cell's net moment of 0.11 μB per atom doesn't count as a value, since it depends on how this one arrangement shares the atoms between the two directions of spin.", "The structure is the supercell's average, in V3Se4's symmetry, and the atoms lie up to 0.22 Å from its sites. A learned potential took the relaxation's first steps, and DFT finished it."]}, "run_times": {"this_property": ["r²SCAN single point, 2 runs (7 atoms): 8 s (80 k-points, spin-polarised) and 12 s (384 k-points, light settings) on 4 vCPUs (AMD EPYC).", "r²SCAN single point, 33 runs (spin-polarised): from 5 s (7 atoms, 384 k-points, light settings) to 42 s (14 atoms, 480 k-points) on 16 vCPUs (AMD EPYC), summing to 7.0 min.", "r²SCAN relaxation, 8 runs (spin-polarised): from 10 s (7 atoms, 288 k-points, 2 steps) to 40 s (14 atoms, 180 k-points, 7 steps) on 16 vCPUs (AMD EPYC), summing to 3.1 min.", "r²SCAN single point with band energies, 3 runs (14 atoms, 480 k-points, spin-polarised): from 37 s (bands at 30 k-points) to 86 s (bands at 484 k-points) on 16 vCPUs (AMD EPYC), summing to 2.7 min.", "The learned potential PET-OMat, first guess at the structure, which DFT may not use (7 atoms): 7 s on 4 vCPUs (Intel Xeon).", "r²SCAN single point, 2 runs (7 atoms): 12 s (384 k-points, light settings) and 19 s (96 k-points, spin-polarised) on 4 vCPUs (Intel Xeon).", "r²SCAN single point, 43 runs (spin-polarised): from 5 s (7 atoms, 480 k-points, light settings) to 6.4 min (56 atoms, 100 k-points) on 16 vCPUs, summing to 21 min.", "r²SCAN relaxation, 13 runs (spin-polarised): from 10 s (14 atoms, 150 k-points, 3 steps) to 8.5 min (56 atoms, 36 k-points, 7 steps) on 16 vCPUs, summing to 20 min.", "r²SCAN single point with band energies, 5 runs (spin-polarised): from 2.8 min (14 atoms, 384 k-points, bands at 434 k-points) to 31 min (56 atoms, 100 k-points, bands at 67 k-points) on 16 vCPUs, summing to 72 min.", "The learned potential PET-OMat, relaxations of the shaken end members, with the choice of their supercell (56 atoms): 68 s on 4 vCPUs (AMD EPYC).", "icet and the learned potential PET-OMat, search for a special quasirandom structure, and its relaxation to start DFT from (56 atoms): 2.1 min on 4 vCPUs (AMD EPYC).", "r²SCAN relaxation, unconverged, 3 runs (56 atoms, 36 k-points, spin-polarised, 6 steps): 8.3 to 12 min each on 16 vCPUs, summing to 32 min.", "Together these used 42 vCPU-hours.", "Its runs, timed or not, include those on its pure end members."]}}